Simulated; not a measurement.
{"formula": "KCu2MnCl8", "space_group": "P-1", "property": "refractive index and optical absorption", "method": {"name": "r²SCAN+U+rVV10 by independent particles, moved to HSE06's gap, without excitons, local fields, phonons or spin–orbit coupling", "program": "dft", "known_error": "We have no test on magnets, and in our tests on 54 other crystals with direct gaps over 1.2 eV, it missed the refractive index measured below the gap by 3% on average."}, "notes": ["HSE06 can hold up moments and open a false gap in a compound that is really a metal, as many with one d electron or a mixed valence are.", "The onsets share the error of HSE06's gap. In our tests on 44 magnetic insulators of 3d metals, HSE06 missed the measured gap, mostly an edge of absorption, by 0.7 eV on average, and was usually too wide.", "The remaining notes are on the crystal's structure and ground state.", "r²SCAN binds monovalent Cu in halides too weakly against divalent Cu and the metal, by 0.3 to 0.5 eV for each Cu atom in our tests against measurement. So it makes the real CuCl, CuBr and CuI unstable, and halides with less Cu too stable.", "r²SCAN+U+rVV10 can choose the wrong magnetic order, or give one to a crystal that really has none."], "caution": "Some of these results are doubtful; see the notes after them.", "values": {"refractive_index_at_long_wavelengths": 2.0, "electronic_permittivity": 4.0, "refractive_index_at_589_nm": 2.15, "refractive_index_at_589_nm_by_polarisation": {"at 26° from a": 1.84, "at 28° from b": 2.16, "at 58° from c": 2.42}, "birefringence_at_long_wavelengths": 0.263, "birefringence_at_589_nm": 0.577, "abbe_number": null, "onset_of_direct_absorption_at_1_per_μm_eV": 1.74, "onset_above_band_gap_eV": 0.11, "onset_of_direct_absorption_at_10_per_μm_eV": 2.49, "direct_absorption_at_589_nm_per_μm": 3.5, "efficiency_of_an_ideal_solar_cell_0.5_μm_thick_by_direct_absorption_percent": 25.9}, "structure": {"cell": {"a": 5.793, "b": 6.28, "c": 8.529, "alpha": 71.59, "beta": 77.13, "gamma": 83.62}, "sites": [["K", "1a", 0, 0, 0], ["Cu", "2i", 0.4554, 0.4988, 0.2032], ["Mn", "1g", 0, 0.5, 0.5], ["Cl", "2i", 0.135, 0.5107, 0.7666], ["Cl", "2i", 0.2549, 0.7717, 0.3255], ["Cl", "2i", 0.3023, 0.2389, 0.4532], ["Cl", "2i", 0.5131, 0.7605, 0.943]], "relaxed_in": "r²SCAN+U+rVV10 (U = 1.7 eV on Mn)", "starting_structure": "a calculated one from the Alexandria database"}, "ground_state": {"method": "r²SCAN+U+rVV10", "program": "dft", "energy_above_hull_meV_per_atom": 58, "magnetic_order": "antiferromagnetic"}, "notes_on_the_results": {"notes": ["Every transition is moved up by 1.23 eV, which makes the least direct gap 1.70 eV, as in HSE06. The band gap in HSE06 is 1.62 eV, and without phonons nothing is absorbed between the two.", "The transition across r²SCAN+U+rVV10's least direct gap is forbidden or nearly so: its Kane energy 2|p|²/m is under 0.01 eV. No transition at that point up to 3.0 eV higher has a mean Kane energy of 1 eV.", "Some polarisation reaches 1 per μm at 1.71 eV, and at 1.86 eV all of them do, a spread of 0.15 eV. The first polarisation lies at 47° from a and the last at 33° from c, 77° apart.", "Up to 9 eV, the mean ε₂, smoothed by 0.1 eV, has peaks of 2.4 at 2.6 eV, 2.1 at 3.8 eV, 2.2 at 4.3 eV and 1.9 at 5.9 eV.", "Light of 589 nm lies above the direct gap, so the index there is the real part of a complex one, which we haven't tested and which can change fast with the wavelength. The mean index rises by 0.0785 from 656 to 486 nm, for an Abbe number of 14.7, which doesn't count, since the crystal absorbs at or near those wavelengths.", "Sunlight (AM1.5G) offers 24.8 mA/cm² above the band gap of 1.62 eV, of which a film 500 nm thick on a mirror, with no reflection at its front, absorbs 21.3 by direct transitions. With only the radiative loss of a perfect absorber with that gap, a film's efficiency would be 25.9%. That is as uncertain as the absorption near the edge.", "The shift exceeds the gap that it corrects, so the strength of the absorption near the edge is uncertain. Where that absorption is strong, the index is uncertain too, even at long wavelengths. In a magnet one shift for all transitions is crude, and those within an ion's own shell, which colour many such crystals, are missing.", "The remaining notes are on the crystal's structure and ground state.", "The crystal's relaxation moved far from the starting structure.", "The crystal has moments on Cu, which has no U, and in our tests on such compounds the gap in r²SCAN+U+rVV10 was typically a third of HSE06's."]}, "run_times": {"this_property": ["HSE06 single point with band energies (24 atoms, 18 k-points, bands at 8 k-points, spin-polarised): 1.7 min on 32 vCPUs (Intel Xeon).", "r²SCAN+U+rVV10 single point with independent-particle optics (24 atoms, 80 k-points, 234 bands, k·p interpolation between the k-points, spin-polarised): 5.8 min on 16 vCPUs (Intel Xeon).", "r²SCAN+U+rVV10 single point with independent-particle optics (24 atoms, 80 k-points, 1 k-point for the optics, 40 empty bands, spin-polarised): 6.1 min on 16 vCPUs (Intel Xeon).", "Together these used 4.1 vCPU-hours."]}}